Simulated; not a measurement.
{"material": "amorphous SiO₂/largely crystalline HfO₂ with an oxide layer of 50% Nb and 50% Tb", "family": "dipole layers between amorphous silica and largely crystalline hafnia", "design": {"dopant": "Nb", "codopant": "Tb", "share": 50}, "added_cations_1e14_per_cm2": {"Nb": 3.63, "Tb": 3.63}, "method": "Learned potentials made this structure. NEP89 quenched the two films, and PET-MAD relaxed them, and then, with every mass set to 25 u, melted the middle of the stack at 5000 K, held it at 3200 K for 4.5 ps, cooled it to 1400 K in 9 ps and then to 100 K, and relaxed it. r²SCAN in our DFT code at 500 eV (PAW, Γ point, dipole correction) then relaxed it for up to 12 steps, towards 0.12 eV/Å. Atoms tagged 0 stayed where the potentials put them, and those tagged 2 moved as one body. The undoped stacks' and crystalline oxides' values were calculated beforehand in our DFT code, with the same PAW files. A threshold shift is the vacuum step of a blank, which is the same stack with a layer of HfO₂, less this stack's. The learned potential is poor for open 4f shells, so it melted Y in place of Tb, and only the DFT relaxation tells the two apart. There Tb is trivalent, with its 4f electrons held in the core, so their levels are left out of the gap.", "check_against_measurements": "This method missed its check: for six elements, differences between mean shifts were 0.32 V off, where 0.25 was allowed and predicting no change gives 0.44. That supports a large change's direction, and not its size. The other quantities are unchecked. No measured shift was compared for Nb. No measured shift was compared for Tb.", "limits": "There is no silicon channel, gate metal or fixed charge, and the layer was put at the interface by hand. The potentials have no explicit long-range electrostatics. PET-MAD's energies favour large dipoles more than r²SCAN's do, so it probably exaggerates differences between layers. The slab's free faces can set its gap. The melt's height is fixed by an assumed volume for each oxide, which the added thickness mostly repeats.", "note": "This is one small glass. Its step scatters from glass to glass by 0.6 to 1.2 V, depending on the layer, so only the mean of many is a prediction. A state's shares are as our DFT code divides it among the atoms, and another division would give other shares.", "caution": "Some of these results are doubtful; see the notes after them.", "zero_of_the_shifts": "The blank only adds HfO₂ to HfO₂, which should shift nothing, yet its vacuum step lies 0.26 ± 0.05 V from that of the stack with no layer, for an unknown cause. So the zero of these shifts is unsure by about that much, and those from the blank were mostly more negative than the measured ones. This layer's mean shift is negative from the blank and positive from the stack with no layer, so the calculation doesn't show which way it moves a threshold.", "threshold_shift_of_all_cells_V": {"mean": -0.138, "standard_error": 0.072, "cells": 128, "mean_from_the_stack_with_no_layer": 0.127}, "r2SCAN": {"vacuum_step_hafnia_less_silica_eV": -0.81, "slab_gap_eV": 3.19, "highest_filled_state_shares": {"Si": 0.0, "O": 0.95, "Hf": 0.04, "Nb": 0.0, "Tb": 0.0}, "lowest_empty_state_shares": {"Si": 0.01, "O": 0.32, "Hf": 0.02, "Nb": 0.62, "Tb": 0.02}, "threshold_shift_V": -1.165, "largest_force_left_eV_per_angstrom": 0.214, "dopants": {"Nb": {"effective_coordination_number": 4.54, "oxygen_bond_angstrom": 1.927, "share_of_its_oxygens_on_Si": 0.28, "share_of_its_oxygens_on_Hf": 0.39}, "Tb": {"effective_coordination_number": 6.14, "oxygen_bond_angstrom": 2.3, "share_of_its_oxygens_on_Si": 0.4, "share_of_its_oxygens_on_Hf": 0.4}}, "Si_O_Si_bridges": 44, "oxygens_on_one_Si": 8, "O_O_bonds": 0}, "structure_from_the_learned_potentials": {"cell_angstrom": [10.5, 10.5, 30.0], "elements": "Si Si O O O Si O Si Si O O Si O O Si O O O O O O Si O O Si Si Si Si O O O Si O O O O Si O Si O O O O O Si O O O Si O O Si O Si O O Si O O O Si O Si O O O O O Si O Si O O O O Hf O Hf O Hf O O Hf O Hf Hf O O Hf O O O Hf O Hf O Hf O O O Hf O Hf O Hf Hf O Hf O O O O O O O O O O O O Hf O O O O Hf Hf O O Hf O O O Hf Hf Hf O Hf O O Hf O O O O O O O Nb O O O O O O O O O Tb O Tb Nb Tb O Nb Nb Tb O", "tags": "011011000100011110110110101111011001110111111100100100111010000011000100212111112222122221121212211111221112212111212121221212121222212221112211111111111111111111111111", "positions_angstrom": [[5.265, 9.789, 6.482], [7.541, 5.771, 9.477], [2.915, 3.916, 12.974], [4.364, 3.748, 6.886], [8.636, 5.332, 10.601], [1.184, 6.825, 12.358], [2.082, 4.79, 7.537], [4.171, 7.804, 8.495], [0.012, 1.104, 7.208], [3.739, 9.631, 12.169], [4.382, 6.175, 8.214], [0.307, 8.926, 6.217], [2.952, 1.602, 7.691], [8.721, 1.672, 12.905], [9.219, 8.455, 11.702], [8.206, 4.069, 13.356], [6.325, 5.485, 12.446], [5.263, 8.869, 7.859], [10.171, 3.474, 11.622], [8.838, 9.774, 12.551], [6.665, 4.502, 9.007], [3.935, 8.132, 11.639], [1.809, 2.936, 9.42], [0.81, 10.486, 6.32], [8.525, 0.311, 13.76], [8.231, 9.89, 6.454], [2.23, 10.332, 14.571], [6.639, 6.913, 11.843], [5.99, 9.103, 16.94], [1.594, 0.688, 15.817], [0.596, 0.721, 8.706], [6.793, 3.952, 12.581], [0.016, 3.139, 14.273], [3.448, 6.298, 5.846], [4.139, 8.991, 5.555], [8.088, 7.434, 12.257], [2.975, 0.528, 11.882], [6.923, 3.13, 11.144], [2.056, 1.378, 9.024], [2.756, 7.172, 12.13], [9.211, 8.386, 10.066], [0.228, 8.106, 12.148], [6.554, 6.834, 10.222], [5.504, 3.302, 13.305], [10.146, 4.745, 10.604], [4.038, 1.694, 12.036], [1.498, 8.148, 5.426], [10.365, 4.466, 9.013], [9.442, 3.084, 13.006], [6.758, 9.815, 5.795], [2.825, 8.132, 7.636], [5.843, 3.447, 9.941], [8.307, 6.558, 8.306], [2.994, 7.885, 6.029], [4.02, 8.088, 10.05], [2.533, 0.53, 10.319], [4.186, 3.282, 12.301], [8.932, 0.849, 6.845], [1.668, 8.823, 14.492], [9.318, 9.075, 5.528], [3.603, 5.219, 7.106], [0.397, 2.699, 7.098], [4.455, 2.186, 7.493], [5.073, 0.924, 6.656], [4.559, 3.945, 10.827], [0.739, 5.772, 11.196], [5.297, 2.321, 8.892], [10.45, 8.149, 7.635], [1.056, 3.74, 8.207], [5.398, 7.858, 12.356], [9.045, 8.014, 8.465], [8.076, 9.159, 7.887], [2.11, 5.669, 24.514], [1.682, 8.591, 17.081], [9.105, 5.669, 24.511], [9.112, 8.566, 19.281], [4.349, 7.187, 15.242], [3.981, 5.807, 20.309], [7.492, 7.272, 18.651], [7.33, 0.693, 20.525], [9.098, 2.86, 24.57], [2.104, 0.418, 24.52], [0.356, 1.71, 24.148], [0.36, 0.457, 22.565], [9.18, 3.2, 19.235], [9.112, 9.548, 23.051], [9.11, 0.42, 24.522], [0.356, 3.183, 22.762], [3.857, 6.959, 24.147], [7.311, 9.852, 19.039], [7.398, 4.414, 18.913], [5.607, 8.109, 24.574], [7.352, 5.876, 20.381], [5.603, 0.418, 24.507], [1.922, 8.589, 19.107], [7.365, 0.452, 22.564], [2.108, 4.296, 23.043], [9.114, 4.539, 20.866], [2.164, 4.551, 20.868], [2.143, 1.856, 20.786], [5.767, 3.133, 18.91], [5.57, 9.816, 20.866], [9.103, 4.294, 23.045], [7.343, 5.705, 22.564], [0.353, 5.931, 20.402], [3.793, 0.581, 20.381], [7.352, 7.852, 14.889], [5.6, 4.299, 23.047], [2.11, 2.861, 24.571], [9.032, 7.052, 20.702], [2.107, 8.111, 24.573], [3.944, 4.314, 18.848], [2.072, 9.803, 20.871], [3.395, 1.758, 18.595], [7.362, 8.429, 22.762], [9.128, 1.858, 20.771], [5.603, 5.667, 24.525], [9.066, 9.825, 20.933], [3.845, 0.45, 22.559], [0.229, 7.329, 18.921], [5.608, 9.54, 23.044], [5.6, 2.859, 24.571], [2.276, 7.011, 20.344], [3.858, 8.425, 22.754], [5.627, 7.08, 20.458], [3.852, 1.71, 24.14], [2.06, 3.229, 19.282], [3.854, 3.173, 22.746], [5.64, 4.548, 20.857], [7.357, 6.958, 24.149], [0.36, 8.429, 22.752], [0.362, 5.706, 22.56], [7.35, 3.179, 22.752], [0.363, 0.72, 20.504], [0.36, 6.963, 24.142], [2.109, 9.547, 23.045], [3.862, 5.702, 22.563], [5.613, 8.559, 18.982], [4.251, 6.926, 18.315], [0.283, 9.845, 19.038], [7.353, 1.712, 24.143], [9.112, 8.109, 24.574], [9.212, 2.365, 16.998], [5.506, 1.813, 20.395], [0.409, 2.036, 18.939], [6.385, 5.991, 16.633], [7.559, 1.895, 18.87], [1.562, 3.087, 16.484], [4.524, 5.978, 16.579], [2.12, 6.101, 16.314], [9.613, 0.514, 14.984], [7.128, 0.139, 14.572], [9.735, 6.825, 16.092], [1.014, 6.282, 13.877], [5.705, 2.058, 17.163], [3.809, 0.057, 14.965], [0.368, 4.52, 18.962], [8.754, 9.02, 17.16], [7.431, 0.487, 16.999], [4.004, 4.244, 15.917], [2.009, 4.512, 14.762], [0.097, 1.993, 15.88], [5.474, 9.035, 14.765], [3.807, 9.549, 18.971], [1.042, 7.482, 15.794], [7.928, 7.421, 16.516], [3.678, 1.928, 16.439], [1.898, 0.576, 13.115]]}, "structure_after_r2SCAN": {"cell_angstrom": [10.5, 10.5, 30.0], "elements": "Si Si O O O Si O Si Si O O Si O O Si O O O O O O Si O O Si Si Si Si O O O Si O O O O Si O Si O O O O O Si O O O Si O O Si O Si O O Si O O O Si O Si O O O O O Si O Si O O O O Hf O Hf O Hf O O Hf O Hf Hf O O Hf O O O Hf O Hf O Hf O O O Hf O Hf O Hf Hf O Hf O O O O O O O O O O O O Hf O O O O Hf Hf O O Hf O O O Hf Hf Hf O Hf O O Hf O O O O O O O Nb O O O O O O O O O Tb O Tb Nb Tb O Nb Nb Tb O", "tags": "011011000100011110110110101111011001110111111100100100111010000011000100212111112222122221121212211111221112212111212121221212121222212221112211111111111111111111111111", "positions_angstrom": [[5.265, 9.789, 6.482], [7.558, 5.758, 9.478], [2.83, 3.681, 12.876], [4.364, 3.748, 6.886], [8.649, 5.307, 10.596], [1.217, 6.818, 12.232], [2.082, 4.79, 7.537], [4.171, 7.804, 8.495], [0.012, 1.104, 7.208], [3.729, 9.543, 12.163], [4.382, 6.175, 8.214], [0.307, 8.926, 6.217], [2.952, 1.602, 7.691], [8.793, 1.595, 12.79], [9.301, 8.454, 11.65], [8.172, 3.946, 13.405], [6.382, 5.461, 12.464], [5.263, 8.869, 7.859], [10.173, 3.49, 11.667], [9.014, 9.692, 12.628], [6.665, 4.502, 9.007], [3.958, 8.056, 11.61], [1.804, 2.931, 9.424], [0.81, 10.486, 6.32], [8.523, 0.293, 13.703], [8.231, 9.89, 6.454], [2.038, 10.269, 14.393], [6.716, 6.883, 11.856], [5.952, 8.971, 16.568], [1.443, 0.737, 15.553], [0.596, 0.721, 8.706], [6.782, 3.909, 12.594], [0.003, 3.055, 14.3], [3.448, 6.298, 5.846], [4.139, 8.991, 5.555], [8.191, 7.4, 12.181], [3.002, 0.457, 11.811], [6.92, 3.113, 11.141], [2.056, 1.378, 9.024], [2.822, 7.051, 12.103], [9.184, 8.448, 10.028], [0.358, 8.118, 11.876], [6.573, 6.804, 10.235], [5.464, 3.266, 13.277], [10.154, 4.714, 10.607], [4.127, 1.574, 11.98], [1.498, 8.148, 5.426], [10.365, 4.466, 9.013], [9.454, 3.022, 13.041], [6.758, 9.815, 5.795], [2.825, 8.132, 7.636], [5.851, 3.44, 9.937], [8.307, 6.558, 8.306], [2.994, 7.885, 6.029], [4.005, 8.092, 10.031], [2.603, 0.48, 10.242], [4.176, 3.175, 12.245], [8.932, 0.849, 6.845], [1.356, 8.816, 14.268], [9.318, 9.075, 5.528], [3.603, 5.219, 7.106], [0.397, 2.699, 7.098], [4.455, 2.186, 7.493], [5.073, 0.924, 6.656], [4.55, 3.912, 10.81], [0.801, 5.723, 11.111], [5.297, 2.321, 8.892], [10.45, 8.149, 7.635], [1.056, 3.74, 8.207], [5.435, 7.821, 12.29], [9.045, 8.014, 8.465], [8.076, 9.159, 7.887], [2.01, 5.649, 24.024], [1.685, 8.628, 16.7], [9.005, 5.649, 24.02], [9.056, 8.53, 18.802], [4.08, 7.188, 14.98], [3.842, 5.836, 19.875], [7.371, 7.26, 18.286], [7.246, 0.674, 20.058], [8.998, 2.84, 24.08], [2.004, 0.398, 24.03], [0.256, 1.69, 23.658], [0.26, 0.437, 22.074], [8.976, 3.249, 18.728], [9.012, 9.528, 22.56], [9.01, 0.4, 24.032], [0.256, 3.163, 22.272], [3.757, 6.939, 23.656], [7.246, 9.845, 18.585], [7.247, 4.415, 18.47], [5.507, 8.089, 24.083], [7.239, 5.868, 19.924], [5.503, 0.398, 24.016], [1.939, 8.531, 18.689], [7.265, 0.432, 22.074], [2.008, 4.276, 22.553], [8.975, 4.541, 20.396], [2.078, 4.518, 20.326], [1.951, 1.852, 20.118], [5.591, 3.088, 18.474], [5.491, 9.801, 20.394], [9.003, 4.274, 22.554], [7.243, 5.685, 22.074], [0.247, 5.908, 19.925], [3.696, 0.632, 19.917], [7.122, 7.673, 14.512], [5.5, 4.279, 22.557], [2.01, 2.841, 24.081], [8.977, 7.036, 20.227], [2.007, 8.091, 24.082], [3.831, 4.478, 18.285], [2.008, 9.805, 20.409], [3.536, 1.936, 18.178], [7.262, 8.409, 22.271], [9.1, 1.852, 20.208], [5.502, 5.647, 24.035], [8.986, 9.813, 20.447], [3.745, 0.43, 22.069], [0.185, 7.27, 18.398], [5.508, 9.52, 22.553], [5.5, 2.839, 24.081], [2.112, 7.009, 20.024], [3.758, 8.405, 22.263], [5.513, 7.07, 20.04], [3.752, 1.69, 23.65], [1.975, 3.286, 18.654], [3.754, 3.153, 22.255], [5.49, 4.524, 20.366], [7.256, 6.938, 23.658], [0.26, 8.409, 22.261], [0.262, 5.686, 22.069], [7.25, 3.159, 22.262], [0.262, 0.674, 19.991], [0.26, 6.943, 23.652], [2.009, 9.527, 22.555], [3.762, 5.682, 22.072], [5.513, 8.57, 18.6], [3.925, 7.098, 18.026], [0.241, 9.77, 18.585], [7.253, 1.692, 23.652], [9.012, 8.089, 24.084], [8.88, 2.691, 16.603], [5.417, 1.8, 20.007], [0.257, 1.894, 18.132], [6.109, 6.0, 16.402], [7.377, 1.909, 18.462], [1.611, 3.153, 16.417], [4.26, 5.98, 16.316], [1.909, 6.056, 16.154], [9.353, 0.609, 15.106], [7.023, 0.064, 14.276], [9.51, 6.693, 15.815], [0.882, 6.306, 13.729], [5.662, 2.063, 16.668], [3.629, -0.037, 14.771], [0.213, 4.442, 18.515], [8.664, 8.932, 16.727], [7.372, 0.512, 16.566], [3.864, 4.286, 15.537], [1.813, 4.469, 14.551], [0.029, 2.009, 16.099], [5.306, 8.999, 14.456], [3.743, 9.672, 18.505], [0.821, 7.433, 15.62], [7.706, 7.358, 16.161], [3.666, 1.972, 15.942], [1.825, 0.536, 12.923]]}, "notes_on_the_results": {"known_limit": "Where our DFT code holds a lanthanide's 4f shell in the core, it uses pslibrary's PAW files with an added f projector. That projector was set by agreement with VASP, so a repeat in VASP isn't wholly independent. "}, "run_times": ["melt and quench of 2 cells with the learned potential PET-MAD, 64 runs (168 atoms): 2,110 to 5,756 s each on 4 vCPUs (AMD EPYC, Intel Xeon).", "r²SCAN relaxation in our DFT code, 128 runs (168 atoms): 141 to 1,227 s each on 16 vCPUs (AMD EPYC, Intel Xeon).", "HSE06 single point in our DFT code, 4 runs (168 atoms): 643 to 1,823 s each on 16 vCPUs (AMD EPYC, Intel Xeon)."]}